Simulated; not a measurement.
{"formula": "Ba8Pt3Ag", "space_group": "R-3m", "property": "plasma frequency and Fermi velocity", "method": {"name": "r²SCAN+rVV10", "program": "The DFT code and BoltzTraP2 26.3.1", "known_error": "In our tests on 28 metals, its plasma frequencies missed the measured ones by 13% in the median and were mostly too high, most of all in the magnets Fe and FeSn, at 1.7 and 2.6 times the measured."}, "notes": ["BoltzTraP2 interpolated the bands from 781 irreducible k-points. The sums over the Fermi surface are at 300 K, without spin–orbit coupling. The plasma frequency is Drude's, unscreened. All electrons are taken to have one mean free path λ, which isn't calculated. Correlations that make electrons heavier are left out.", "These are the figures of the magnetic order that is given, and can change much with that order."], "caution": "The crystal's structure or ground state is in some doubt; see the notes after the results.", "values": {"plasma_frequency_eV": 2.45, "rms_fermi_velocity_1e5_m_per_s": 3.84, "resistivity_times_mean_free_path_1e-16_ohm_m2": 34.1, "spin_polarisation_of_current_percent": -1}, "structure": {"cell": {"a": 9.245, "c": 22.005}, "sites": [["Ba", "6c", 0, 0, 0.2434], ["Ba", "18h", 0.1582, 0.8418, 0.0894], ["Pt", "9d", 0.5, 0, 0.5], ["Ag", "3b", 0, 0, 0.5]], "relaxed_in": "r²SCAN+rVV10", "starting_structure": "a calculated one from the Alexandria database"}, "ground_state": {"method": "r²SCAN+rVV10", "program": "dft", "energy_above_hull_meV_per_atom": 25, "magnetic_order": "ferromagnetic", "kind_of_order_is_decided_in_this_method": false}, "notes_on_the_results": {"notes": ["The resistivity times λ is 34.6 × 10⁻¹⁶ Ω m² in the ab plane and 33.1 along c, with a harmonic mean of 34.1.", "The mean plasma frequency is 1.73 eV for the majority spin and 1.74 eV for the minority spin, which add in squares. In these sums the two spins have 0.43 and 0.28 states per eV and atom, with root-mean-square velocities of 3.48 and 4.34 × 10⁵ m/s. With one relaxation time, the current's spin polarisation is 1%, in favour of the minority spin.", "The remaining notes are on the crystal's structure and ground state.", "The magnetic order is undecided, since no order with opposed spins was tried. DFT often gives a metal weak moments that the real one lacks, so this one's may not be real."]}, "run_times": {"this_property": ["r²SCAN+rVV10 single point with band energies, 16 runs (12 atoms, 243 k-points, spin-polarised): from 30 s (bands at 19 k-points) to 2.1 min (bands at 320 k-points) on 16 vCPUs (AMD EPYC), summing to 23 min.", "BoltzTraP2, band interpolation and Boltzmann transport, 5 runs (12 atoms): from 3 s (13 bands, 19 irreducible k-points) to 8 s (14 bands, 781 irreducible k-points) on 4 vCPUs (AMD EPYC), summing to 22 s.", "Together these used 6.1 vCPU-hours."]}}